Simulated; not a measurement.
{"formula": "AlF3", "space_group": "Cmcm", "property": "point defect", "of": {"defect": "Ti on Al's site", "site": ["Al", "8d", 0.25, 0.25, 0]}, "method": {"name": "HSE06 supercell at one k-point, with the atoms held where r²SCAN left them after a search in PBEsol, and corrected for its size", "program": "VASP 6.6.1, with our DFT code for the band gap and the permittivities, and pydefect 0.10.1 for the correction", "known_error": "Twenty donors' levels were 0.13 eV from measured ones on average, but the eight deeper than 0.1 eV were 0.3 off and the worst 1.2."}, "notes": ["Charges from +1 to −1 were calculated, in a supercell of 72 atoms whose images lie 9.9 Å apart. There, at one mean-value k-point, away from Γ, VASP relaxed eleven defect structures with PBEsol, and then, with r²SCAN, the best at each charge that the defect held. A relaxation stops, often at its first step in the second functional, once it is predicted to gain under 4 meV more in the first or 8 meV in the second, and that gain is counted. One that runs out of steps may have up to 50 meV left. The size correction (after Kumagai and Oba) uses a static permittivity of 4.1 to 4.3 by axis. Of two sites it is on the one that is lowest at a charge of +1, by 0.03 eV in PBEsol. Its other charges were started only there, and on another site its levels may differ.", "Where Ti has a partly filled d or f shell, its levels are less sure, since its structures and spins are r²SCAN's, and a hybrid too can misplace such a shell.", "Each charge's spin was chosen in PBEsol, at a k-point that splits degenerate levels, so a higher one may be the true one. Only the nearest neighbours are listed, so longer bonds may be left out.", "The remaining notes are on the crystal's structure and ground state.", "A real form can lie above another if it is made at high pressure or temperature. DFT can also misrank two forms, as r²SCAN puts rutile above anatase, and hcp Co above bcc.", "The gap of a halide in r²SCAN is typically 25 to 35% too narrow, by our tests."], "caution": "Some of these results are doubtful; see the notes after them.", "structure": {"cell": {"a": 6.927, "b": 11.936, "c": 7.083}, "sites": [["Al", "4a", 0, 0, 0], ["Al", "8d", 0.25, 0.25, 0], ["F", "4c", 0, 0.0274, 0.25], ["F", "8f", 0, 0.2861, 0.0355], ["F", "8g", 0.2223, 0.7269, 0.25], ["F", "16h", 0.1841, 0.1051, 0.5313]], "relaxed_in": "r²SCAN", "starting_structure": "a measured one from the Crystallography Open Database"}, "values": {"host_band_gap_eV": 10.26, "stable_charges": [1, 0, -1], "transition_levels": [{"charges": "+1/0", "above_valence_band_eV": 4.69, "below_conduction_band_eV": 5.57}, {"charges": "0/-1", "above_valence_band_eV": 8.61, "below_conduction_band_eV": 1.65}]}, "ground_state": {"method": "r²SCAN", "program": "our DFT code", "energy_above_hull_meV_per_atom": 8, "magnetic_order": "none"}, "notes_on_the_results": {"notes": ["VASP then ran HSE06 on three of the defect's structures and on the perfect cell, with the atoms held. Those are the states that were stable in r²SCAN or might become so, and the hybrid hasn't tested any other charge. The valence-band top is the perfect cell's highest level, moved by r²SCAN's step from its k-point to the true top, and the gap of 10.3 eV is HSE06's by our DFT code.", "As the Fermi level rises through the gap, the defect's charge goes from +1 to 0, then −1. (+1/0) lies 4.69 eV above the valence-band top and 5.57 eV below the conduction-band bottom. (0/−1) lies 8.61 eV above the valence-band top and 1.65 eV below the conduction-band bottom.", "Counting from the valence-band top, the study from r²SCAN's energies, in the same gap, has (+1/0) at 5.22 eV; (0/−1) at 8.75 eV.", "At a charge of +1, it has 6 F at 1.87 Å, where Al had 6 F at 1.80 Å. At a charge of 0, with one unpaired electron and 96% of the atoms' spin on one Ti, it has 6 F at 1.93 to 1.97 Å, where Al had 6 F at 1.80 Å. At a charge of −1, with two unpaired electrons and 98% of the atoms' spin on one Ti, it has 6 F at 2.06 Å, where Al had 6 F at 1.80 Å.", "HSE06 often makes so wide a gap too narrow, by a few tenths of an eV or, in the widest, by over 2 eV, so levels may lie further from one edge or both than is given, and one just inside the true gap may be missed.", "The remaining notes are on the crystal's structure and ground state.", "The crystal lies 8 meV per atom above another structure of this formula, a measured one (COD 1000467) in space group R-3c."]}, "run_times": {"this_property": ["Our DFT code, r²SCAN single point (24 atoms, 36 k-points): 9 s on 4 vCPUs (AMD EPYC).", "Our DFT code, HSE06 single point with band energies (24 atoms, 3×3×3 k-mesh, bands at 1 k-point): 30 s on 16 vCPUs (AMD EPYC).", "Our DFT code, r²SCAN single point with band energies (24 atoms, 84 k-points, bands at 4 k-points): 16 s on 4 vCPUs (AMD EPYC).", "Our DFT code, r²SCAN DFPT Γ-point phonons, permittivity and Born charges with their ground state (24 atoms, 36 k-points, further k-points of its own for the field's response): 34 s on 16 vCPUs (AMD EPYC).", "pydefect, finite-size charge corrections, 12 runs: 2 to 5 s each on 4 vCPUs (AMD EPYC), summing to 37 s.", "Its runs, timed or not, include those on the perfect crystal, and the semilocal search for the defect's structures."]}}